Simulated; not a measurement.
{"formula": "V3Sb4", "space_group": "C2/m", "property": "Bader charges", "method": {"name": "r²SCAN, with Bader's analysis of the density", "program": "our DFT code", "known_error": "In our tests on over 100 crystals, our DFT code's and VASP's mean charges of an element differed by 0.01 e in the median, and by about 0.3 e at most, in perchlorates, where our DFT code's match a calculation with all the electrons."}, "notes": ["Sites are numbered by element in the order of the structure's list, and are given only where an element's atoms differ by 0.05 e or more.", "A Bader charge is not an oxidation state: in a salt it's usually smaller, and in an alloy it also counts how the atoms share the space.", "Our own script averages the atoms' charges, and gives any maximum of the density on a bond between two like atoms of a non-metal or metalloid to those atoms.", "Electrons between the atoms, as in an electride, count as an atom's unless the density has a maximum there.", "The values leave out spin–orbit coupling.", "The remaining notes are on the crystal's structure and ground state.", "r²SCAN can give a metal moments that are too large, or that the real one lacks, and can choose the wrong order.", "r²SCAN's large moments on V made several metals' volumes over 5% too large in our tests."], "structure": {"cell": {"a": 12.82, "b": 4.362, "c": 5.543, "beta": 105.99}, "sites": [["V", "2a", 0, 0, 0], ["V", "4i", 0.2121, 0, 0.3652], ["Sb", "4i", 0.1784, 0, 0.8343], ["Sb", "4i", 0.4358, 0, 0.6782]], "relaxed_in": "r²SCAN", "starting_structure": "a calculated one from the Alexandria database"}, "values": {"mean_charges_e": {"V": 0.77, "Sb": -0.58}, "charges_of_unlike_sites_e": {"V1": 0.82, "V2": 0.75}, "mean_basin_volumes_Å3": {"V": 12.6, "Sb": 27.8}}, "ground_state": {"method": "r²SCAN", "program": "our DFT code", "energy_above_hull_meV_per_atom": 0, "magnetic_order": "antiferromagnetic"}, "run_times": {"this_property": ["Our DFT code, r²SCAN single point with Bader charges (14 atoms, 400 k-points, spin-polarised): 74 s on 16 vCPUs (AMD EPYC)."]}}